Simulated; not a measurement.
{"material": "amorphous Ti₇₄Nb₂₀Pb₆ oxide", "nominal_atomic_percent": {"Nb": 6.58, "O": 67.11, "Pb": 1.97, "Ti": 24.34}, "how_its_cells_were_made": "The learned potential PET-MAD-S 1.6 cooled 6 melts of about 99 atoms (starting temperature 2900 to 3200 K) at 65 to 70 K/ps, with its pressure corrected to DFT's, to 45% of their starting temperature, and then to 300 K in a few ps. VASP, in r²SCAN+rVV10 without spin, then relaxed each glass's atoms and volume at 0 K. Springs kept the hot anions from pairing. So fast a quench leaves more disorder than a real glass has, and the composition may really crystallise or unmix.", "cell": "Number 3 of 6. One cell's values scatter about the glass's.", "atoms_in_the_cell": {"Nb": 8, "O": 70, "Pb": 2, "Ti": 24}, "structure": {"method": "A learned potential's quench, last relaxed in r²SCAN+rVV10 by our DFT code.", "cubic_cell_side_angstrom": 10.735, "positions_angstrom": {"Nb": [[4.3, 2.48, 9.11], [5.31, 10.65, 3.89], [4.6, 9.54, 9.92], [7.37, 0.35, 8.97], [0.61, 5.91, 6.89], [10.68, 0.15, 0.07], [1.22, 3.06, 8.86], [5.87, 3.48, 3.51]], "O": [[0.28, 6.44, 5.03], [5.3, 0.86, 9.2], [2.47, 2.52, 2.72], [5.21, 8.21, 0.53], [1.65, 0.55, 1.42], [7.55, 7.04, 8.13], [2.44, 5.76, 5.76], [1.66, 6.69, 8.3], [5.87, 5.84, 6.43], [5.03, 2.87, 7.26], [0.76, 1.61, 10.04], [5.48, 8.97, 8.05], [3.26, 2.42, 10.72], [8.32, 6.99, 5.18], [3.64, 10.53, 2.98], [0.05, 3.58, 2.01], [6.7, 0.62, 6.99], [9.83, 9.8, 5.51], [4.42, 4.33, 4.3], [10.72, 6.49, 1.02], [10.26, 7.68, 7.03], [3.1, 0.05, 5.72], [8.94, 5.36, 2.81], [7.54, 0.11, 4.22], [6.23, 10.55, 2.17], [8.48, 9.77, 1.39], [7.87, 7.26, 1.28], [5.25, 1.65, 4.57], [10.09, 2.77, 8.18], [4.93, 6.22, 9.23], [2.96, 4.29, 8.74], [3.12, 8.06, 9.82], [1.94, 8.88, 6.68], [6.25, 4.43, 1.84], [8.31, 4.25, 10.46], [2.7, 5.59, 0.41], [9.09, 0.37, 9.81], [8.34, 9.76, 7.76], [9.91, 5.4, 8.07], [6.4, 8.1, 3.05], [5.07, 2.26, 2.15], [1.79, 5.53, 2.89], [8.74, 1.74, 6.13], [3.89, 10.62, 0.41], [1.11, 0.31, 3.83], [0.69, 1.18, 6.36], [0.98, 3.95, 6.87], [9.44, 8.14, 10.02], [0.69, 9.72, 9.4], [7.6, 4.28, 7.4], [7.34, 1.59, 0.59], [6.85, 3.44, 5.25], [5.56, 3.62, 9.98], [2.52, 8.01, 2.35], [7.95, 2.65, 2.95], [9.9, 1.09, 1.74], [0.01, 2.58, 4.28], [3.3, 10.0, 8.39], [6.65, 9.8, 10.21], [0.32, 9.28, 1.33], [3.89, 7.1, 4.18], [5.3, 9.47, 5.32], [4.08, 7.44, 6.81], [0.74, 4.24, 10.18], [7.56, 2.25, 8.69], [6.7, 5.48, 4.04], [9.42, 7.98, 3.17], [1.08, 8.66, 4.21], [9.29, 4.3, 5.31], [2.66, 1.94, 8.15]], "Pb": [[4.39, 6.5, 1.85], [3.15, 2.43, 5.7]], "Ti": [[8.83, 4.02, 8.74], [1.89, 8.72, 8.57], [8.01, 0.78, 2.08], [1.79, 9.62, 2.56], [8.97, 8.1, 8.29], [4.21, 5.96, 5.48], [9.39, 3.78, 3.36], [1.27, 10.37, 5.57], [10.36, 2.69, 6.09], [3.5, 1.48, 1.54], [7.78, 6.84, 3.21], [6.78, 2.53, 6.9], [1.97, 6.9, 3.99], [6.87, 3.4, 0.46], [7.6, 5.23, 5.69], [9.64, 7.97, 1.1], [3.12, 5.99, 9.45], [9.93, 8.01, 4.92], [3.99, 9.32, 6.71], [8.23, 0.03, 5.86], [5.72, 7.08, 7.87], [6.77, 8.86, 1.36], [0.99, 5.07, 1.21], [0.81, 1.84, 2.68]]}}, "density": {"method": "The volume that VASP's r²SCAN+rVV10 gave after the learned potential's quench.", "known_error": "It was 4% from the measured density (root mean square) in 45 oxide glasses and dense films.", "g_per_cm3": 4.6}, "thermal_conductivity": {"method": "Calculated by the harmonic theory of Allen and Feldman, in r²SCAN+rVV10 without spin, by our plane-wave PAW DFT code. That relaxed the cell's atoms again at its volume, to 0.003 eV/Å, and found its force constants by perturbation theory, at 500 eV and Γ. They were interpolated to 4×4×4 wavevectors, with the long-ranged forces of the Born charges. A mode's diffusivity sums its couplings to the others by the heat flux, and we gave that sum's delta function a Gaussian's standard deviation of 1.1 meV, which is four spacings of the lower half of the modes. The modes have Bose–Einstein statistics, and the structure is frozen at every temperature. Anharmonicity, the long free paths of sound waves, any electrons' heat and a film's interfaces are left out.", "known_error": "It usually reads low, and it failed its check on films. For about 55 bulk oxide glasses at room temperature, it gave a median 0.8 of the measured value, and 0.65 to 1.1 for eight in ten. About a quarter of those were measured as diffusivities, which we multiplied by our own heat capacities. For 19 oxide and nitride films the median was 0.8 too, but that range was 0.5 to 1.6, and it predicted the changes between one laboratory's films no better than assuming none. In–Zn and In–Ga–Zn oxides read 0.45 to 0.75, and no oxide of Hf or Zr could be checked. Other temperatures are nearly unchecked, and the cold values can be much lower still, as Si₃N₄'s was at 100 K.", "cautions": ["Some of these results are doubtful; see the notes after them."], "at_300_k_w_per_m_k": 1.05, "along_x_y_and_z_at_300_k_w_per_m_k": [1.08, 1.04, 1.04], "by_temperature_w_per_m_k": {"100 K": 0.477, "150 K": 0.699, "200 K": 0.859, "250 K": 0.973, "300 K": 1.05, "400 K": 1.16, "500 K": 1.21, "600 K": 1.25}, "notes_on_the_results": {"cautions": ["In this cell, some interpolated modes away from Γ are imaginary, and are left out."]}}, "dielectric_response": {"method": "Perturbation theory in r²SCAN+rVV10 by our DFT code, on a shifted 2×2×2 mesh, with the ions' part from the harmonic modes at Γ. One soft mode can dominate that part in a cell.", "known_error": "These weren't themselves checked against measurements. In 356 oxide cells both constants were a median 2% above those of a method in VASP, whose static constant erred by about 25% against measured oxides. That one was 1.6 to 1.8 times too high for five of nine films with much La or Zr, and only 0.4 to 0.6 of the four highest measured constants, those of Nb₂O₅, SrTa₂O₆, LaLuO₃ and a bismuth borate.", "electronic_dielectric_constant": 5.57, "static_dielectric_constant": 31.2, "mean_born_charges_e": {"Nb": 6.76, "O": -2.68, "Pb": 3.56, "Ti": 5.28}}, "run_times": ["r²SCAN+rVV10 relaxation, perturbation theory with a field and Allen–Feldman sums in our DFT code (104 atoms): 688 s on 16 vCPUs (AMD EPYC)."]}